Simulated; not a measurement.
{"formula": "TiSnO4", "space_group": "I-4m2", "property": "second-order optical susceptibility", "method": {"name": "r²SCAN perturbation theory to third order, for the electrons at low frequency with the ions held", "program": "The DFT code, with our own scripts for the figures over directions", "known_error": "In our tests on 17 crystals with gaps over 1.5 eV in r²SCAN, a main entry was typically 15% from the one measured with infrared light and at worst 3 times it, in NaNO₂, and small entries were far rougher."}, "notes": ["The response has local fields but no excitons, and keeps r²SCAN's own gap, which is about 2.8 eV on its k-mesh, though a mesh can miss the band edges.", "d is half of χ⁽²⁾, in Voigt's notation with x, y and z along a, b and c. Symmetry, and Kleinman's at low frequency, gives the entries that aren't listed, and all change sign in the inverted crystal.", "A powder's d is Kurtz and Perry's root mean square over orientations, which ignores phase matching. The largest d is a size, without its sign.", "The values leave out spin–orbit coupling.", "The remaining notes are on the crystal's structure and ground state.", "The gap in r²SCAN is typically 20 to 30% too narrow, by our tests."], "values": {"powder_d_pm_per_V": 7.68, "largest_d_with_pump_and_harmonic_polarised_alike_pm_per_V": 10.5, "light_polarised_for_that_d": "at θ = 55° from z and φ = 0° from x", "d_pm_per_V": {"d31": -9.08}, "refractive_indices_for_light_polarised": {"across c": 2.219, "along c": 2.158}, "miller_ratio_pm_per_V": 0.136}, "structure": {"cell": {"a": 3.853, "c": 10.197}, "sites": [["Ti", "2a", 0, 0, 0], ["Sn", "2c", 0, 0.5, 0.25], ["O", "4e", 0, 0, 0.1954], ["O", "4f", 0, 0.5, 0.0424]], "relaxed_in": "r²SCAN", "starting_structure": "a calculated one from the Alexandria database"}, "ground_state": {"method": "r²SCAN", "program": "dft", "energy_above_hull_meV_per_atom": 82, "magnetic_order": "none"}, "notes_on_the_results": {"notes": ["Miller's ratio is the powder's d over the cube of the mean linear susceptibility. The run bounds its own numerical error at 0.01 pm/V in an entry of d.", "The remaining notes are on the crystal's structure and ground state.", "Another structure of this formula, one from the Materials Project in space group Cmmm, lies 56 meV per atom below the crystal."]}, "run_times": {"this_property": ["r²SCAN DFPT Raman tensors and χ⁽²⁾ with their ground state (6 atoms, 4×4×4 k-mesh, 8×8×8 k-mesh for the density and further k-points of its own for the field's response): 22 s on 16 vCPUs (AMD EPYC)."]}}